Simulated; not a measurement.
{"formula": "Cr2N", "space_group": "P-31m", "property": "relaxed structure and ground state", "method": {"name": "BLYP", "program": "dft", "in_general": "The crystal is relaxed with density functional theory in a plane-wave PAW code, using BLYP, a GGA functional, with spin. DFT starts from a learned potential's guess (PET-MAD or PET-OMat) where that lies near the starting structure, and from the starting structure too where the guess goes far. A few collinear magnetic orders are tried wherever a moment survives, and the relaxation keeps the starting symmetry unless such an order lowers it. All this is at 0 K, for perfectly ordered crystals, without zero-point energy, spin–orbit coupling, a Hubbard U or long-range dispersion forces."}, "structure": {"cell": {"a": 4.852, "c": 4.535}, "sites": [["Cr", "6k", 0.3346, 0, 0.2451], ["N", "1a", 0, 0, 0], ["N", "2d", "1/3", "2/3", 0.5]], "relaxed_in": "BLYP", "starting_structure": "a measured one from the Crystallography Open Database", "before_relaxation": {"space_group": "P-31m", "cell": {"a": 4.811, "c": 4.477}, "sites": [["Cr", "6k", 0.333, 0, 0.2491], ["N", "1a", 0, 0, 0], ["N", "2d", "1/3", "2/3", 0.5]]}}, "values": {"volume_Å3_per_atom": 10.27, "density_g_per_cm3": 6.36, "formation_energy_eV_per_atom": -0.322, "band_gap_eV": 0.0, "magnetic_order": "antiferromagnetic", "net_spin_moment_μB_per_formula_unit": 0.0, "largest_atomic_spin_moment_μB": 1.23}, "measured": ["Measured at an unlisted temperature: a = 4.811 Å and c = 4.477 Å (Cabana et al., Inorganic Chemistry, 2004; COD 4311894). The relaxed volume is 3.0% larger. In the measured cell, the relaxed fractional coordinates put every atom within 0.02 Å of its measured place."], "notes_on_the_results": {"notes": ["Relaxed Cr₂N: space group P-31m, 9 atoms in the primitive cell, 10.27 Å³ per atom, 6.36 g/cm³", "Neighbours: Cr has 3 N (1 at 1.97 and 2 at 1.99 Å) and 12 Cr at 2.74 to 2.82 Å. N1 has 6 Cr at 1.97 Å [NCr₆ octahedron]. N2 has 6 Cr at 1.99 Å [NCr₆ octahedron].", "Formation energy: −0.322 eV per atom, from antiferromagnetic bcc Cr (space group Im-3m) and N₂ molecules.", "Magnetism: antiferromagnetic, with no net moment. Spins are opposed in 2/3 of the Cr–Cr pairs at 2.75 Å and in 2/3 at 2.80 Å. The spins form alternating (100) layers, 1.4 Å apart. The pairs that N bridges at over 140° are Cr–N–Cr at 3.94 Å (180°) and 3.97 Å (180°), all parallel. The moments within atomic spheres, whose radii are about 0.4 of each atom's shortest bond and so grow with it, are Cr ±1.23 and ±1.08; N1 ±0.05; N2 ±0.04 μB.", "This is the lowest state found from 27 collinear starts. On one structure close to the final one, rougher runs with fewer k-points give the states these energies in meV per Cr, by the share of pairs that are opposed: this order (2/3 of other Cr–Cr at 2.74 Å, 2/3 of bridged Cr–Cr at 2.75 Å, 2/3 of Cr–Cr at 2.82 Å, none at 3.94 Å and none at 3.97 Å), −37; none of other Cr–Cr at 2.74 Å, 2/3 of bridged Cr–Cr at 2.75 Å, 53% of Cr–Cr at 2.82 Å, none at 3.94 Å and 2/3 at 3.97 Å (0.8 μB on Cr), −15.7; all of other Cr–Cr at 2.74 Å, 1/3 of bridged Cr–Cr at 2.75 Å, 3/5 of Cr–Cr at 2.82 Å, all at 3.94 Å and 1/3 at 3.97 Å (0.5 to 0.8 μB on Cr), −0.5; parallel (0.4 μB on Cr), 0. With each relaxed and with the full k-points, this state lies 23 meV per Cr below the state without moments. The list leaves out further states, from +0.2 up.", "This order strains the crystal by up to 1.0% and shifts atoms by up to 0.06 Å, which is averaged out in the structure above.", "Band gap (BLYP): none, so it is a metal. The density of states at the Fermi level, averaged over about 0.1 eV, is 0.76 per eV per atom."]}, "run_times": {"this_calculation": ["BLYP single point, 20 runs: from 13 s (9 atoms, 150 k-points, spin-polarised) to 80 s (9 atoms, 8×8×8 k-mesh, spin-polarised, light settings) on 4 vCPUs, summing to 12 min.", "BLYP single point, 6 runs (spin-polarised): from 11 s (18 atoms, 550 k-points) to 29 s (18 atoms, 256 k-points, light settings) on 16 vCPUs, summing to 2.0 min.", "BLYP relaxation, 5 runs (spin-polarised): from 11 s (9 atoms, 576 k-points, 7 steps) to 23 s (18 atoms, 224 k-points, 10 steps) on 16 vCPUs, summing to 71 s.", "BLYP single point, 3 runs (spin-polarised): from 14 s (9 atoms, 5×5×5 k-mesh) to 40 s (9 atoms, 8×8×8 k-mesh, light settings) on 16 vCPUs, summing to 77 s.", "BLYP single point, 5 runs (9 atoms, spin-polarised): from 20 s (5×5×5 k-mesh) to 2.9 min (8×8×8 k-mesh, light settings) on 4 vCPUs, summing to 7.9 min.", "BLYP single point with band energies (18 atoms, 550 k-points, bands at 369 k-points, spin-polarised): 32 s on 16 vCPUs (AMD EPYC).", "Together these used 2.6 vCPU-hours."]}}